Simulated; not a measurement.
{"formula": "MnThSe3", "space_group": "Cmcm", "property": "altermagnetism and spin splitting", "method": {"name": "r²SCAN", "program": "dft", "known_error": "Its classing of a given order agreed with a second analysis for all 137 antiferromagnets in our tests, so it is as sure as the calculated order and structure."}, "notes": ["These values belong to the calculated collinear order, which may well not be the real one, and another order would have others.", "The values leave out spin–orbit coupling.", "The remaining notes are on the crystal's structure and ground state.", "A non-collinear magnetic order, of which none was calculated, may be lower.", "r²SCAN can choose the wrong magnetic order, or give one to a crystal that really has none."], "caution": "The crystal's structure or ground state is in some doubt; see the notes after the results.", "structure": {"cell": {"a": 4.056, "b": 12.742, "c": 9.34}, "sites": [["Mn", "4a", 0, 0, 0], ["Th", "4c", 0, 0.2502, 0.25], ["Se", "4c", 0, 0.9177, 0.25], ["Se", "8f", 0, 0.3566, 0.5586]], "relaxed_in": "r²SCAN", "starting_structure": "a measured one from the Crystallography Open Database"}, "values": {"is_altermagnet": false, "largest_spin_moment_within_a_sphere_μB": 4.31, "best_other_order_less_best_altermagnet_meV_per_magnetic_atom": -3.1}, "ground_state": {"method": "r²SCAN", "program": "dft", "energy_above_hull_meV_per_atom": 6, "magnetic_order": "antiferromagnetic"}, "notes_on_the_results": {"notes": ["In the calculated order, spins are opposed in all of the Mn–Mn pairs at 4.06 Å and in all at 4.67 Å. The real crystal's pattern can be another.", "It isn't an altermagnet, since a translation takes one spin's atoms to the other's, which makes the two spins' bands the same at every k-point. Of the orders that were searched, the best altermagnet lies 3.1 meV per Mn higher. That compares the best order of each sort on the structure and k-points of the search's rougher runs, and so leaves out what each gains by relaxing.", "The remaining notes are on the crystal's structure and ground state.", "Without a U, the gap in r²SCAN of a compound with moments on an open d shell can be several times too narrow."]}}